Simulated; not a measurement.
{"formula": "LaInTeO6", "space_group": "P-31c", "property": "phonon spectrum", "method": {"name": "harmonic phonons by finite displacements in r²SCAN", "program": "The DFT code for the forces and phonopy 4.13 for the interpolation, with our own scripts for the force constants and sums", "known_error": "In our tests of r²SCAN on insulators without moments, the highest optical frequency at Γ, without any longitudinal shift, was typically 1.3% from the measured one (91 crystals) and the entropy at 298 K 1.2% (62), with nine in ten within about 6 and 4%, but one soft polar mode was 30% too low."}, "notes": ["The force constants are from frozen waves at 4 distinct wavevectors, on a superlattice that is at least 10 Å across.", "The LO–TO splitting is from Born charges and ε∞ found by perturbation theory with r²SCAN.", "The sums over the modes are given whether or not the crystal survives to each temperature, and leave out anharmonicity and thermal expansion.", "An instability between the calculated wavevectors could be missed, as could a weak one to a uniform strain.", "The Debye temperature is that of a Debye spectrum with the same mean frequency, and can lie far from the usual one, which rests on the sound waves.", "The dispersion's lines are in the reciprocal axes of the conventional cell, and run from Γ up to the wave that doubles the primitive cell. A point with * is interpolated, which is least sure for the lowest branches, and can make a real mode imaginary. At ζ = 0 the longitudinal modes have their shift for that direction.", "The values leave out spin–orbit coupling.", "The remaining notes are on the crystal's structure and ground state.", "The gap in r²SCAN is typically 20 to 30% too narrow, by our tests."], "values": {"has_imaginary_modes": false, "highest_frequency_cm-1": 709, "optical_frequencies_at_gamma_cm-1": [82, 82, 99, 99, 104, 105, 124, 124, 125, 133, 171, 171, 175, 200, 200, 255, 255, 265, 267, 267, 296, 306, 314, 314, 323, 323, 337, 396, 396, 407, 407, 451, 492, 492, 500, 500, 513, 547, 547, 561, 564, 564, 565, 600, 621, 621, 631, 631, 697, 700, 709], "frequencies_at_zone_boundary_cm-1": {"M": [24, 66, 71, 77, 101, 103, 105, 106, 114, 115, 123, 140, 166, 171, 188, 195, 197, 208, 224, 236, 243, 243, 255, 267, 285, 292, 323, 328, 350, 360, 416, 430, 433, 441, 453, 454, 490, 490, 507, 512, 555, 570, 585, 589, 594, 595, 597, 603, 622, 628, 678, 686, 699, 700], "A": [49, 49, 49, 49, 74, 74, 117, 117, 117, 117, 118, 118, 174, 174, 185, 185, 185, 185, 261, 261, 261, 261, 281, 281, 319, 319, 319, 319, 328, 328, 401, 401, 401, 401, 496, 496, 496, 496, 516, 516, 555, 555, 555, 555, 563, 563, 626, 626, 626, 626, 699, 699, 709, 709], "L": [64, 64, 72, 72, 88, 88, 109, 109, 116, 116, 130, 130, 167, 167, 191, 191, 202, 202, 231, 231, 246, 246, 262, 262, 286, 286, 326, 326, 355, 355, 426, 426, 433, 433, 458, 458, 490, 490, 507, 507, 563, 563, 586, 586, 594, 594, 598, 598, 627, 627, 682, 682, 700, 700]}, "dispersion_cm-1": {"(ζ, 0, 0)": {"ζ = 0": [0, 0, 0, 82, 82, 99, 100, 104, 105, 124, 125, 133, 150, 171, 173, 175, 200, 200, 255, 265, 267, 267, 279, 296, 306, 314, 321, 323, 323, 337, 396, 407, 407, 424, 451, 492, 500, 500, 513, 543, 547, 561, 564, 564, 565, 576, 600, 621, 631, 631, 697, 700, 705, 709], "ζ = 1/4*": [40, 58, 62, 82, 91, 101, 103, 105, 111, 118, 132, 133, 134, 162, 180, 182, 195, 202, 250, 252, 255, 266, 266, 275, 294, 316, 318, 326, 338, 346, 411, 414, 419, 433, 449, 486, 491, 496, 499, 530, 560, 564, 573, 576, 579, 583, 599, 615, 626, 629, 693, 695, 697, 703], "ζ = 1/2": [24, 66, 71, 77, 101, 103, 105, 106, 114, 115, 123, 140, 166, 171, 188, 195, 197, 208, 224, 236, 243, 243, 255, 267, 285, 292, 323, 328, 350, 360, 416, 430, 433, 441, 453, 454, 490, 490, 507, 512, 555, 570, 585, 589, 594, 595, 597, 603, 622, 628, 678, 686, 699, 700]}, "(ζ, ζ, 0)": {"ζ = 0": [0, 0, 0, 82, 82, 99, 100, 104, 105, 124, 125, 133, 150, 171, 173, 175, 200, 200, 255, 265, 267, 267, 279, 296, 306, 314, 321, 323, 323, 337, 396, 407, 407, 424, 451, 492, 500, 500, 513, 543, 547, 561, 564, 564, 565, 576, 600, 621, 631, 631, 697, 700, 705, 709], "ζ = 1/3*": [66, 66, 84, 84, 103, 103, 105, 105, 115, 115, 115, 121, 179, 179, 182, 191, 191, 192, 234, 234, 247, 247, 254, 263, 287, 287, 319, 319, 356, 365, 426, 429, 429, 447, 451, 451, 483, 492, 507, 507, 574, 577, 577, 581, 591, 591, 598, 598, 632, 632, 676, 677, 700, 700], "ζ = 1/2": [24, 66, 71, 77, 101, 103, 105, 106, 114, 115, 123, 140, 166, 171, 188, 195, 197, 208, 224, 236, 243, 243, 255, 267, 285, 292, 323, 328, 350, 360, 416, 430, 433, 441, 453, 454, 490, 490, 507, 512, 555, 570, 585, 589, 594, 595, 597, 603, 622, 628, 678, 686, 699, 700]}, "(0, 0, ζ)": {"ζ = 0": [0, 0, 0, 82, 82, 99, 99, 105, 116, 124, 124, 125, 166, 171, 171, 175, 200, 200, 255, 255, 267, 267, 280, 296, 306, 314, 314, 323, 323, 337, 396, 396, 407, 407, 492, 492, 500, 500, 513, 519, 547, 547, 561, 564, 564, 565, 621, 621, 631, 631, 697, 700, 708, 709], "ζ = 1/4*": [25, 25, 40, 70, 70, 98, 107, 107, 117, 121, 122, 122, 168, 175, 175, 176, 195, 195, 257, 257, 265, 265, 280, 288, 316, 316, 316, 322, 322, 335, 398, 398, 405, 405, 493, 493, 499, 499, 514, 518, 550, 550, 562, 562, 562, 564, 623, 623, 630, 630, 698, 699, 708, 709], "ζ = 1/2": [49, 49, 49, 49, 74, 74, 117, 117, 117, 117, 118, 118, 174, 174, 185, 185, 185, 185, 261, 261, 261, 261, 281, 281, 319, 319, 319, 319, 328, 328, 401, 401, 401, 401, 496, 496, 496, 496, 516, 516, 555, 555, 555, 555, 563, 563, 626, 626, 626, 626, 699, 699, 709, 709]}}, "density_of_states": {"bin_width_cm-1": 40, "percent_of_modes": [0, 6, 12, 5, 8, 4, 9, 5, 6, 0, 7, 4, 7, 2, 11, 6, 1, 7]}, "mean_frequency_cm-1": 352, "mean_frequency_by_element_cm-1": {"La": 119, "In": 178, "Te": 257, "O": 436}, "debye_temperature_of_the_mean_frequency_K": 676, "widest_gap_cm-1": 28, "branch_groups": [{"branches": 18, "range_cm-1": [0, 208], "kinetic_energy_percent": {"La": 31, "O": 29, "In": 24, "Te": 16}}, {"branches": 12, "range_cm-1": [223, 368], "kinetic_energy_percent": {"O": 71, "Te": 15, "In": 12}}, {"branches": 20, "range_cm-1": [396, 633], "kinetic_energy_percent": {"O": 92}}, {"branches": 4, "range_cm-1": [653, 709], "kinetic_energy_percent": {"O": 95}}], "zero_point_energy_meV_per_atom": 65.5, "vibrational_free_energy_meV_per_atom": {"50 K": 65, "100 K": 63, "200 K": 53, "298 K": 35, "600 K": -55, "1000 K": -230}, "vibrational_entropy_J_per_K_mol_atoms": {"50 K": 1.8, "100 K": 5.8, "200 K": 13.9, "298 K": 20.7, "600 K": 35.7, "1000 K": 47.8}, "isochoric_heat_capacity_J_per_K_mol_atoms": {"50 K": 3.6, "100 K": 8.3, "200 K": 15.2, "298 K": 19.1, "600 K": 23.1, "1000 K": 24.3}, "isochoric_specific_heat_at_298_K_J_per_g_K": 0.36, "mean_on_site_force_constant_N_per_m": {"La": 147, "In": 292, "Te": 733, "O": 209}, "rms_displacement_along_one_axis_at_298_K_Å": {"La": 0.08, "In": 0.077, "Te": 0.064, "O": 0.092}, "rms_displacement_along_one_axis_at_0_K_Å": {"La": 0.035, "In": 0.034, "Te": 0.029, "O": 0.057}, "rms_displacement_by_axis_at_298_K_Å": {"La": {"c": 0.068, "perpendicular to c": 0.085}, "In": {"c": 0.095, "perpendicular to c": 0.066}, "Te": {"c": 0.071, "perpendicular to c": 0.06}, "O": {"c": 0.095, "perpendicular to c": 0.09}}}, "structure": {"cell": {"a": 5.41, "c": 10.24}, "sites": [["La", "2b", 0, 0, 0], ["In", "2c", "1/3", "2/3", 0.25], ["Te", "2d", "2/3", "1/3", 0.25], ["O", "12i", 0.0322, 0.381, 0.6424]], "relaxed_in": "r²SCAN", "starting_structure": "a calculated one from the Alexandria database"}, "ground_state": {"method": "r²SCAN", "program": "dft", "energy_above_hull_meV_per_atom": 11, "magnetic_order": "none"}, "notes_on_the_results": {"notes": ["The optical frequencies at Γ are without the shift of the longitudinal modes, which takes none above the highest.", "The zone's boundary is listed only where a wave doubles the cell. The softest mode there has 49% of its kinetic energy on La, 29% on In and 13% on O. La moves furthest."]}, "run_times": {"this_property": ["r²SCAN single point (18 atoms, 96 k-points): 12 s on 4 vCPUs (AMD EPYC).", "r²SCAN single point, 47 runs: from 8 s (18 atoms, 96 k-points) to 37 s (36 atoms, 48 k-points) on 16 vCPUs, summing to 18 min.", "r²SCAN DFPT permittivity and Born charges with their ground state (18 atoms, 48 k-points, further k-points of its own for the field's response): 12 s on 16 vCPUs (Intel Xeon).", "phonopy, phonon spectrum and thermal properties from given force constants (18 atoms): 12 s on 4 vCPUs (Intel Xeon).", "phonopy, phonon density of states from given force constants (18 atoms): 5 s on 4 vCPUs (Intel Xeon).", "phonopy, phonon dispersion from given force constants (18 atoms): 2 s on 4 vCPUs (Intel Xeon).", "Together these used 4.8 vCPU-hours."]}}